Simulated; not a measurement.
{"formula": "Ba3Sc2MoO9", "space_group": "P-3m1", "property": "large polarons", "method": {"name": "r²SCAN, by Fröhlich's model and Feynman's solution of it, from the band masses, the Born charges and the vibrations at Γ", "program": "dft", "known_error": "In our tests on six simple semiconductors and halides, the electrons' coupling lay within 20% of the value that follows from measurements in five (listed by Devreese, arXiv:cond-mat/0004497) and was half of it in CuCl (whose measured phonon we took from memory), and holes, edges of d or f bands and compounds of Pb, Bi or Po weren't tested."}, "notes": ["Masses are in electron masses, at the polar phonons' energy from each band edge, and α is the Fröhlich coupling. The model leaves out short-range forces, which can trap a carrier whatever its α.", "The remaining notes are on the crystal's structure and ground state.", "The gap in r²SCAN is typically 20 to 30% too narrow, by our tests."], "structure": {"cell": {"a": 5.819, "c": 7.14}, "sites": [["Ba", "1a", 0, 0, 0], ["Ba", "2d", "1/3", "2/3", 0.326], ["Sc", "2d", "1/3", "2/3", 0.8433], ["Mo", "1b", 0, 0, 0.5], ["O", "3e", 0.5, 0, 0], ["O", "6i", 0.157, 0.843, 0.6545]], "relaxed_in": "r²SCAN", "starting_structure": "a guess, made by putting other elements into another crystal's structure, and relaxing or resizing it with learned potentials"}, "values": {"electron_frohlich_coupling": null, "electron_polaron_binding_meV": null, "electron_polaron_mass_m_e": null, "hole_frohlich_coupling": 3.85, "hole_polaron_binding_meV": 286, "hole_polaron_mass_m_e": 6.3, "mean_longitudinal_polar_phonon_meV": 70}, "ground_state": {"method": "r²SCAN", "program": "dft", "energy_above_hull_meV_per_atom": 0, "magnetic_order": "none"}, "notes_on_the_results": {"notes": ["ε∞ is 4.82 and ε₀ is 38.2, and 1/ε∞ − 1/ε₀, as a mean over directions, is 0.181. The longitudinal polar modes that screen most lie between 52 and 88 meV.", "Electrons, at L: the conductivity mass is 1.3, and α uses ⟨√m⟩² = 1.5. Summed over the polar modes, α is 3.15, and with a mean phonon of 70 meV the length √(ħ/2mω) is 6.0 Å. The polaron is bound by 232 meV, and its mass is 3.1. With the band's anisotropy, the coupling adds to the polaron's mass, to first order, as α = 4.05 would in a round band. By direction and band, the masses run from about 0.66 to 13 or more, so one mass stands for them only roughly. So heavy a carrier, with so short a length, may really be a small polaron, which this model doesn't describe. None of these numbers for the electrons counts as a value, since in r²SCAN another valley at Γ, or a flat stretch of the band, lies within 0.05 eV of their edge, and the model leaves that out.", "Holes, at A: the conductivity mass is 2.4, and α uses ⟨√m⟩² = 2.2. Summed over the polar modes, α is 3.85, and with a mean phonon of 70 meV the length √(ħ/2mω) is 4.9 Å. The polaron is bound by 286 meV, and its mass is 6.3. By direction and band, the masses run from about 1.1 to 7.1 or more, so one mass stands for them only roughly. So heavy a carrier, with so short a length, may really be a small polaron, which this model doesn't describe. The band is no ellipsoid, and by a rough estimate its warping could change the polaron's mass by a tenth to a fifth.", "Each band within 0.12 eV of an edge is calculated out to 0.4 Å⁻¹ from it, and interpolated smoothly between the calculated directions. The conductivity mass is from the carriers' mean squared speed in those bands, by Boltzmann's weights. Their kT is set to two fifths of the phonons' energy, so that a parabolic band's current would be carried at that energy.", "For the coupling and the range of masses, a band is taken as a parabola in each direction, which understates α and the polaron's mass where it flattens further out. Where it doesn't reach the phonons' energy, the parabola is fitted where it comes nearest to that, and is rough. In the coupling, a split-off band counts by its Boltzmann factor at 300 K, or is left out if it's over 0.04 eV away and flat in some direction. A polaron's mass is the conductivity mass times the factor that Feynman's whole solution gives for the ellipsoid that best fits its band."]}, "run_times": {"this_property": ["r²SCAN DFPT Γ-point phonons, permittivity and Born charges with their ground state (15 atoms, 100 k-points, further k-points of its own for the field's response): 21 s on 16 vCPUs (AMD EPYC).", "r²SCAN single point with band energies (15 atoms, 4×4×4 k-mesh, bands at 98 k-points): 21 s on 16 vCPUs (Intel Xeon).", "r²SCAN single point with band energies, 3 runs (15 atoms, 4×4×4 k-mesh): from 10 s (bands at 3 k-points) to 20 s (bands at 56 k-points) on 4 vCPUs (Intel Xeon), summing to 44 s.", "r²SCAN single point with band energies (15 atoms, 4×4×4 k-mesh, bands at 169 k-points): 71 s on 4 vCPUs (Intel Xeon).", "Together these used 19 vCPU-minutes."]}}